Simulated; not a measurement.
{"formula": "CdZn4S5", "space_group": "P3m1", "property": "second-order optical susceptibility", "method": {"name": "r²SCAN perturbation theory to third order, for the electrons at low frequency with the ions held", "program": "The DFT code, with our own scripts for the figures over directions", "known_error": "In our tests on 17 crystals with gaps over 1.5 eV in r²SCAN, a main entry was typically 15% from the one measured with infrared light and at worst 3 times it, in NaNO₂, and small entries were far rougher."}, "notes": ["The response has local fields but no excitons, and keeps r²SCAN's own gap, which is about 2.0 eV on its k-mesh, though a mesh can miss the band edges.", "d is half of χ⁽²⁾, in Voigt's notation with x along a and z along c. Symmetry, and Kleinman's at low frequency, gives the entries that aren't listed, and all change sign in the inverted crystal.", "A powder's d is Kurtz and Perry's root mean square over orientations, which ignores phase matching. The largest d is a size, without its sign.", "The remaining notes are on the crystal's structure and ground state.", "The gap in r²SCAN is typically 20 to 30% too narrow, by our tests."], "values": {"powder_d_pm_per_V": 6.13, "largest_d_with_pump_and_harmonic_polarised_alike_pm_per_V": 12.7, "light_polarised_for_that_d": "along c", "d_pm_per_V": {"d33": 12.7, "d31": -4.96, "d22": -0.95}, "refractive_indices_for_light_polarised": {"across c": 2.315, "along c": 2.359}, "miller_ratio_pm_per_V": 0.071}, "structure": {"cell": {"a": 3.864, "c": 31.972}, "sites": [["Cd", "1a", 0, 0, 0], ["Cd", "1a", 0, 0, 0.2094], ["Zn", "1a", 0, 0, 0.4092], ["Zn", "1a", 0, 0, 0.6029], ["Zn", "1a", 0, 0, 0.7966], ["Zn", "1b", "1/3", "2/3", 0.1027], ["Zn", "1b", "1/3", "2/3", 0.3123], ["Zn", "1b", "1/3", "2/3", 0.506], ["Zn", "1b", "1/3", "2/3", 0.6998], ["Zn", "1b", "1/3", "2/3", 0.8932], ["S", "1a", 0, 0, 0.0791], ["S", "1a", 0, 0, 0.2885], ["S", "1a", 0, 0, 0.4822], ["S", "1a", 0, 0, 0.676], ["S", "1a", 0, 0, 0.8697], ["S", "1b", "1/3", "2/3", 0.1754], ["S", "1b", "1/3", "2/3", 0.3854], ["S", "1b", "1/3", "2/3", 0.5791], ["S", "1b", "1/3", "2/3", 0.7728], ["S", "1b", "1/3", "2/3", 0.9659]], "relaxed_in": "r²SCAN", "starting_structure": "a calculated one from the Materials Project"}, "ground_state": {"method": "r²SCAN", "program": "dft", "energy_above_hull_meV_per_atom": 23, "magnetic_order": "none"}, "notes_on_the_results": {"notes": ["Miller's ratio is the powder's d over the cube of the mean linear susceptibility. The run bounds its own numerical error at 0.01 pm/V in an entry of d."]}, "run_times": {"this_property": ["r²SCAN DFPT Raman tensors and χ⁽²⁾ with their ground state (20 atoms, 36 k-points, 242-point k-mesh for the density and further k-points of its own for the field's response): 5.2 min on 16 vCPUs (AMD EPYC)."]}}